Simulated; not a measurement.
{"formula": "CuAuSe4", "space_group": "P2_1/m", "property": "point defect", "of": {"defect": "F on Se's site", "site": ["Se", "2e", 0.6541, 0.25, 0.0675]}, "method": {"name": "r²SCAN supercell at one k-point, searched from several starting structures in PBEsol, corrected for its size, and set against HSE06's band edges", "program": "VASP 6.6.1, with our DFT code for the band edges and the permittivity, and pydefect 0.10.1 for the correction"}, "notes": ["F₂ is taken as no richer than at 1000 K and 1 bar, and all else is at 0 K.", "Only the nearest neighbours are listed, so longer bonds may be left out.", "The remaining notes are on the crystal's structure and ground state.", "r²SCAN puts Cu's and Ag's filled d levels too high, so such a compound's gap is typically 0.6 to 1.1 eV too narrow, and can close."], "caution": "Some of these results are doubtful; see the notes after them.", "values": {"host_band_gap_eV": 0.48, "stable_charges": [1, 0], "transition_levels": [{"charges": "+1/0", "above_valence_band_eV": 0.47, "below_conduction_band_eV": 0.02, "kind": "shallow donor"}], "formation_energy_with_fermi_level_at_valence_band_top_eV": {"+1": 1.18, "0": 1.65, "-1": 2.33}, "formation_energy_with_fermi_level_in_mid_gap_eV": 1.42, "growth_for_these_energies": {"favours_the_defect": "most", "chemical_potentials_from_elements_at_0_K_eV": {"F": -2.53, "Se": 0.0}, "in_equilibrium_with": ["elemental Se", "solid AuSe from the Materials Project", "solid CuF₂ from the Materials Project"]}}, "structure": {"cell": {"a": 4.488, "b": 7.453, "c": 8.124, "beta": 93.62}, "sites": [["Cu", "2e", 0.4605, 0.25, 0.3385], ["Au", "2a", 0, 0, 0], ["Se", "2e", 0.5676, 0.25, 0.632], ["Se", "2e", 0.6541, 0.25, 0.0675], ["Se", "4f", 0.1038, 0.4995, 0.3054]], "relaxed_in": "r²SCAN", "starting_structure": "a measured one from the Crystallography Open Database"}, "ground_state": {"method": "r²SCAN", "program": "our DFT code", "energy_above_hull_meV_per_atom": 0, "magnetic_order": "none"}, "notes_on_the_results": {"notes": ["Charges from +1 to −3 were calculated, in a supercell of 48 atoms whose images lie 11.0 Å apart. There, at one mean-value k-point, away from Γ, VASP relaxed 22 defect structures with PBEsol, and then, with r²SCAN, the best at each charge that the defect held. A relaxation stops, often at its first step in the second functional, once it is predicted to gain under 4 meV more in the first or 8 meV in the second, and that gain is counted. One that runs out of steps may have up to 50 meV left. The size correction (after Kumagai and Oba) uses a static permittivity of 12 to 22 by axis. Of three sites it is on the one that is lowest at a charge of +1, by 0.05 and 0.09 eV in PBEsol. Its other charges were started only there, and on another site its levels may differ.", "Aligned by the mean electrostatic potential, HSE06's valence-band top lies 0.36 eV below r²SCAN's, and its conduction-band bottom 0.02 eV above r²SCAN's, whose gap is 0.10 eV with the supercell's settings. These values leave out spin–orbit coupling, which widens the ground state's gap by 0.02 eV. Unless it is said below, a deep level stays put while those edges move, so its depth changes by that edge's shift.", "The level (+1/0) is shallow: no deeper state of its electron was found by a search that began in PBEsol, and a hydrogen-like model with a calculated band mass of 0.36 free-electron masses binds it by roughly 0.017 eV. No negative state was found to be stable in the gap (though the crossing (+1/−1) lies only 0.09 eV inside the conduction band).", "At a charge of +1, it has 2 Au at 2.16 Å, where Se had 1 Cu at 2.42 Å and 2 Au at 2.51 Å (of which 1 Cu is now 3.64 Å away), and lies 0.7 Å off the site, and one Cu atom has moved 0.7 Å away from the defect's site.", "At a charge of −1 it or the atoms near it can rearrange, but the best such structure that was found misses being stable by 0.20 eV where it comes nearest: it has 1 Cu at 1.96 Å, where Se had 1 Cu at 2.42 Å and 2 Au at 2.51 Å (of which 2 Au are now 3.04 Å away), and lies 1.5 Å off the site.", "With the Fermi level at the valence-band top, the formation energy is 3.24 eV at a charge of −2 and 4.40 eV at −3. By these runs those charges are never stable, and in a larger cell the defect may not keep them."], "on_the_method": {"known_error": "Twenty donors' levels were 0.15 eV from measured ones on average, but the seven deeper than 0.1 eV were 0.4 off and the worst 1.4; formation energies were 0.5 eV off for Schottky and Frenkel pairs, nearly all in halides, and a like calculation of neutral oxygen vacancies was 0.8 eV off."}}, "run_times": {"this_property": ["Our DFT code, r²SCAN single point (12 atoms, 45 k-points): 13 s on 4 vCPUs (Intel Xeon).", "Our DFT code, HSE06 single point with band energies (12 atoms, 54 k-points, bands at 8 k-points): 5.4 min on 16 vCPUs (Intel Xeon).", "Our DFT code, HSE06 single point (12 atoms, 54 k-points): 2.1 min on 16 vCPUs (Intel Xeon).", "Our DFT code, r²SCAN single point with band energies (12 atoms, 72 k-points, bands at 4 k-points): 19 s on 4 vCPUs (Intel Xeon).", "Our DFT code, r²SCAN DFPT Γ-point phonons, permittivity and Born charges with their ground state (12 atoms, 160 k-points, further k-points of its own for the field's response): 6.1 min on 16 vCPUs (AMD EPYC).", "pydefect, finite-size charge corrections, 23 runs: 2 to 4 s each on 4 vCPUs, summing to 63 s.", "Its runs, timed or not, include those on the perfect crystal, and any on an element, but not those behind its hull of competing phases."]}}